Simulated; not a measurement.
{"formula": "Sc2ZrNbO", "space_group": "P4/mmm", "property": "electric field gradients and quadrupole couplings", "method": {"name": "r²SCAN", "program": "dft", "known_error": "In our tests on 74 crystals, 83 quadrupole couplings of various elements lay typically 10% from the measured ones, and within 25% four times in five, though small ones can be far off."}, "notes": ["The gradients are for atoms at rest. Vzz is the tensor's principal value of largest size. A coupling is the size of eQVzz/h, for the isotope's tabulated quadrupole moment Q (Stone, IAEA, INDC(NDS)-0833, 2021)."], "caution": "Some of these results are doubtful; see the notes after them.", "values": {"sites": {"Sc": {"Vzz_1e21_V_per_m2": -1.68, "asymmetry": 0.93, "isotope": "45Sc", "quadrupole_coupling_size_MHz": 8.91, "highest_NQR_line_MHz": 1.73}, "Zr": {"Vzz_1e21_V_per_m2": -1.28, "asymmetry": 0.0, "isotope": "91Zr", "quadrupole_coupling_size_MHz": 5.43, "highest_NQR_line_MHz": 1.63}, "Nb": {"Vzz_1e21_V_per_m2": -0.83, "asymmetry": 0.0, "Vzz_axis": "along c", "isotope": "93Nb", "quadrupole_coupling_size_MHz": 6.41, "highest_NQR_line_MHz": 1.07}, "O": {"Vzz_1e21_V_per_m2": 2.04, "asymmetry": 0.0, "isotope": "17O", "quadrupole_coupling_size_MHz": 1.26, "highest_NQR_line_MHz": 0.379}}}, "structure": {"cell": {"a": 4.345, "c": 4.623}, "sites": [["Sc", "2e", 0, 0.5, 0.5], ["Zr", "1a", 0, 0, 0], ["Nb", "1c", 0.5, 0.5, 0], ["O", "1b", 0, 0, 0.5]], "relaxed_in": "r²SCAN", "starting_structure": "a calculated one from the Alexandria database"}, "ground_state": {"method": "r²SCAN", "program": "dft", "energy_above_hull_meV_per_atom": 92, "magnetic_order": "none"}, "notes_on_the_results": {"notes": ["By Löwdin's projections, Nb's d orbitals hold 4.51 electrons, and dxy + dx²−y² − (dxz + dyz)/2 − dz² is −0.03, with z along the axis of Vzz. These counts move charge from anions to cations, so they compare only between sites with like neighbours, and to about 0.03 electron. A positive imbalance makes Vzz more positive, but uneven p orbitals, which aren't counted, often outweigh it.", "At Sc, Zr and O, a coarser mesh of k-points may change the gradient by up to a quarter, or by 0.04 × 10²¹ V/m² where it is small.", "Where the asymmetry is near 1, Vzz's sign and axis say little."]}, "run_times": {"this_property": ["r²SCAN single point with electric field gradients, 2 runs (5 atoms): 8 s (2,178 k-points) and 14 s (4,608 k-points) on 4 vCPUs (AMD EPYC).", "r²SCAN single point (5 atoms, 1,008 k-points): 10 s on 4 vCPUs (AMD EPYC).", "Together these used 2.1 vCPU-minutes."]}}